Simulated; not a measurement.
{"formula": "Ti2W2Rh", "space_group": "I4/mmm", "property": "relaxed structure and formation energy", "method": {"name": "r²SCAN", "program": "our DFT code", "known_error": "On alloys and other crystals with few anions or none in our tests, it missed measured formation enthalpies by 0.05 eV per atom and volumes by 1.5% on average. Its competing phases and elements may have used one too. Put on one zero, their energies agreed within 0.13 meV per atom in nine of ten, but about one magnetic run in fifty ended in another state."}, "notes": ["A learned potential took the relaxation's first steps, and DFT finished it. No distortion of lower symmetry was looked for, except any that an order of spins or orbitals brings, so the crystal may be unstable against one.", "The values with spin–orbit coupling rest on a further run, with no atom moved. All the others leave it out. In our tests on six compounds, our DFT code and VASP differed by 0.01 eV per atom on average in the coupling's effect on the formation energy.", "The hull is built from a list of measured and predicted phases of these elements, in the same method. Most of those were relaxed by a learned potential and then loosely by DFT, which in a few left the potential's cell as it was.", "In our tests the cohesive energies of 22 transition metals missed by 0.4 eV per atom on average, and a compound carries its elements' errors in proportion.", "The states at the Fermi level are averaged over about 0.1 eV.", "The formation energy is relative to ω-Ti (lower in r²SCAN than its usual form), bcc W and fcc Rh.", "Our list of phases has no other structure of this formula, so none was compared."], "values": {"formation_energy_eV_per_atom": -0.444, "energy_above_hull_meV_per_atom": 0, "cohesive_energy_eV_per_atom": 6.59, "band_gap_eV": 0.0, "states_at_fermi_level_per_eV_per_atom": 0.37, "unenhanced_sommerfeld_coefficient_mJ_per_K2_per_mol_of_atoms": 0.86, "density_g_per_cm3": 12.22, "volume_Å3_per_atom": 15.39, "magnetic_order": "none", "formation_energy_with_spin_orbit_eV_per_atom": -0.432, "band_gap_with_spin_orbit_eV": 0.0, "states_at_fermi_level_with_spin_orbit_per_eV_per_atom": 0.38, "dimensions_of_bonding": 3, "is_polar": false, "nearest_neighbours_Å": {"W–W": 2.68, "Ti–Rh": 2.7}, "neighbours": {"Ti": "4 Rh at 2.70 Å, 5 W (4 at 2.74 and 1 at 3.15 Å) and 5 Ti (1 at 3.11 and 4 at 3.13 Å)", "W": "8 W (4 at 2.68 and 4 at 3.13 Å), 5 Ti (4 at 2.74 and 1 at 3.15 Å) and 1 Rh at 3.18 Å", "Rh": "8 Ti at 2.70 Å, 4 Rh at 3.13 Å and 2 W at 3.18 Å"}, "lowest_mixture_of_other_formulas": [{"formula": "TiW7", "space_group": "P4/mmm", "share_of_atoms": 0.441, "formation_energy_eV_per_atom": -0.065, "structure_is_from": "OQMD"}, {"formula": "Ti2Rh", "space_group": "I4/mmm", "share_of_atoms": 0.393, "formation_energy_eV_per_atom": -0.667, "structure_is_from": "the Materials Project"}, {"formula": "Ti6WRh5", "space_group": "Cmmm", "share_of_atoms": 0.166, "formation_energy_eV_per_atom": -0.71, "structure_is_from": "Alexandria"}], "energy_above_that_mixture_meV_per_atom": -36}, "structure": {"cell": {"a": 3.125, "c": 15.757}, "sites": [["Ti", "4e", 0, 0, 0.4014], ["W", "4e", 0, 0, 0.2017], ["Rh", "2a", 0, 0, 0]], "relaxed_in": "r²SCAN", "before_relaxation": {"source": "a guess, made by putting other elements into another crystal's structure, and relaxing or resizing it with learned potentials", "space_group": "I4/mmm", "cell": {"a": 3.143, "c": 15.645}, "sites": [["Ti", "4e", 0, 0, 0.4015], ["W", "4e", 0, 0, 0.2006], ["Rh", "2a", 0, 0, 0]]}}, "notes_on_the_results": {"notes": ["The relaxed crystal is itself among the listed phases, one built by analogy with a form of Ti₂V₂Rh.", "No lower state came from starting with parallel or opposed spins."]}, "run_times": {"relaxation_and_ground_state": ["The learned potential PET-MAD, first guess at the structure, which DFT may not use (5 atoms): 12 s on 4 vCPUs (AMD EPYC).", "Our DFT code, r²SCAN single point, 9 runs: from 6 s (5 atoms, 576 k-points, light settings) to 23 s (10 atoms, 256 k-points, spin-polarised, light settings) on 4 vCPUs (AMD EPYC), summing to 1.7 min.", "Our DFT code, r²SCAN single point (10 atoms, 288 k-points, spin-polarised, light settings): 11 s on 16 vCPUs (AMD EPYC).", "Our DFT code, r²SCAN relaxation, 2 runs (5 atoms): 13 s (576 k-points, 6 steps) and 18 s (1,152 k-points, 4 steps) on 4 vCPUs (AMD EPYC).", "Our DFT code, r²SCAN single point with band energies (5 atoms, 675 k-points, bands at 255 k-points): 12 s on 4 vCPUs (AMD EPYC).", "Our DFT code, r²SCAN single point with density of states (5 atoms, 243 k-points, 1,944-point k-mesh for the density of states): 7 s on 4 vCPUs (AMD EPYC).", "Our DFT code, r²SCAN+SOC single point with density of states (5 atoms, 243 k-points, 1,944-point k-mesh for the density of states): 9 s on 16 vCPUs (AMD EPYC).", "Together these used 16 vCPU-minutes."]}}